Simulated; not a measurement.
{"formula": "Sr3Sc(BO3)3", "space_group": "R-3", "property": "orbital make-up of the electronic states", "method": {"name": "r²SCAN, with Löwdin's projections of the states", "program": "our DFT code", "known_error": "In our tests on 61 crystals, our DFT code and VASP agreed within 0.05 eV on a centre and 1 point on a share nine times in ten, but another choice of orbitals often changes a share by 10 to 60% of itself, and typically moves a centre by 0.1 eV, or by 0.3 for an early metal's d and 0.7 for a metal's p."}, "notes": ["Our DFT code projects the states on free atoms' orbitals, made orthogonal by Löwdin's method, and our own script averages over energy, so counts and shares are approximate.", "A shell's centre is the mean energy of the middle 80% of its filled states, over all its element's atoms, and its marks are the means around their 10% and 90% points. Its count includes its share of the bonds, so a formally empty shell has one too.", "What a shell has below the lowest energy that is counted, as in the 2s bands of N, O and F, is left out, so its count can be short.", "Energies are from the valence-band top, and states are counted down to −12 eV. A shell may have gaps between its marks, so its centre is a mean and needn't be a level. Weight in a distant band can pull a mark far out, and the centre too.", "The shares of the highest filled and the lowest empty state are means over any states that are degenerate with them. Those within 0.3 eV can differ, since a flatter band nearby can outweigh that state.", "The rest of the states lies in shells that aren't named, such as most elements' outer s, or in no orbital, as between the atoms. Most metals' empty p shells aren't projected on, so their neighbours' counts and shares take in part of that weight.", "The empty d shell of Sr is projected on for the shares, and not for the counts.", "The d shells of Sr and Sc are wide enough to take in part of the neighbours' states, so their weight in the filled states can be too high.", "The remaining notes are on the crystal's structure and ground state.", "The gap in r²SCAN is typically 20 to 30% too narrow, by our tests."], "structure": {"cell": {"a": 12.121, "c": 9.193}, "sites": [["Sr", "18f", 0.0404, 0.4709, 0.3088], ["Sc", "3a", 0, 0, 0], ["Sc", "3b", 0, 0, 0.5], ["B", "18f", 0.0569, 0.1931, 0.2334], ["O", "18f", 0.0057, 0.2644, 0.1859], ["O", "18f", 0.0339, 0.8789, 0.1394], ["O", "18f", 0.0528, 0.1645, 0.3799]], "relaxed_in": "r²SCAN", "starting_structure": "a measured one from the Crystallography Open Database"}, "values": {"filled_shells": {"Sc 3d": {"electrons_per_atom": 1.2, "centre_eV": -3.08, "lower_mark_eV": -5.5, "upper_mark_eV": -1.0}, "B 2p": {"electrons_per_atom": 1.0, "centre_eV": -4.07, "lower_mark_eV": -4.8, "upper_mark_eV": -3.0}, "O 2p": {"electrons_per_atom": 5.1, "centre_eV": -2.36, "lower_mark_eV": -5.0, "upper_mark_eV": -0.5}}, "shares_within_0.3_eV_of_the_valence_band_top_percent": {"O 2p": 95, "Sr 4d": 3, "Sc 3d": 1, "the rest": 2}, "shares_within_0.3_eV_of_the_conduction_band_bottom_percent": {"Sc 3d": 83, "O 2p": 7, "Sr 4d": 4, "B 2p": 3, "the rest": 3}, "shares_of_the_highest_filled_state_percent": {"O 2p": 96, "Sr 4d": 2, "the rest": 2}, "shares_of_the_lowest_empty_state_percent": {"Sc 3d": 67, "Sr 4d": 12, "B 2p": 9, "O 2p": 8, "the rest": 3}}, "ground_state": {"method": "r²SCAN", "program": "our DFT code", "energy_above_hull_meV_per_atom": 0, "magnetic_order": "none"}, "run_times": {"this_property": ["Our DFT code, r²SCAN single point with density of states, 2 runs (32 atoms, 4×4×4 k-mesh, 8×8×8 k-mesh for the density of states): 29 to 38 s each on 16 vCPUs (AMD EPYC).", "Of these, the runs added for the analysis of the shells used 7.7 vCPU-minutes.", "Of these, the runs added for the analysis of the band edges used 10 vCPU-minutes."]}}